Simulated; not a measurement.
{"formula": "Si", "space_group": "Cmcm", "property": "phonon spectrum", "method": {"name": "harmonic phonons by finite displacements in r²SCAN", "program": "The DFT code for the forces and phonopy 4.13 for the interpolation, with our own scripts for the force constants and sums", "known_error": "In our tests of r²SCAN on insulators without moments, the highest optical frequency at Γ, without any longitudinal shift, was typically 1.3% from the measured one (91 crystals) and the entropy at 298 K 1.2% (62), with nine in ten within about 6 and 4%, but one soft polar mode was 30% too low."}, "notes": ["The force constants are from frozen waves at 14 distinct wavevectors, on a superlattice that is at least 15 Å across.", "The sums over the modes are given whether or not the crystal survives to each temperature, and leave out anharmonicity and thermal expansion.", "An element's Born charges are left out, though with three or more atoms in the cell they can raise longitudinal modes near Γ.", "An instability between the calculated wavevectors could be missed, as could a weak one to a uniform strain.", "The Debye temperature is that of a Debye spectrum with the same mean frequency, and can lie far from the usual one, which rests on the sound waves.", "The dispersion's lines are in the reciprocal axes of the conventional cell, and run from Γ up to the wave that doubles the primitive cell. A point with * is interpolated, which is least sure for the lowest branches, and can make a real mode imaginary.", "Wavevectors q are in the reciprocal axes of the conventional cell. After ≡ comes the shortest equivalent one."], "caution": "The crystal's structure or ground state is in some doubt; see the notes after the results.", "values": {"has_imaginary_modes": false, "highest_frequency_cm-1": 536, "optical_frequencies_at_gamma_cm-1": [59, 71, 114, 116, 131, 131, 166, 168, 176, 178, 202, 255, 304, 376, 399, 405, 414, 423, 431, 436, 448, 449, 449, 461, 474, 480, 482, 486, 500, 504, 514, 532, 536], "frequencies_at_zone_boundary_cm-1": {"q = (0, 0, 1/2)": [46, 46, 51, 51, 106, 106, 114, 114, 131, 131, 166, 166, 194, 194, 288, 288, 387, 387, 410, 410, 424, 424, 448, 448, 448, 448, 467, 467, 477, 477, 494, 494, 511, 511, 533, 533], "q = (1, 0, 0) ≡ (0, 1, 0)": [98, 116, 117, 118, 122, 131, 133, 134, 143, 170, 179, 200, 253, 280, 286, 304, 314, 317, 369, 381, 407, 423, 430, 443, 448, 450, 479, 484, 489, 493, 501, 501, 516, 519, 522, 523], "q = (1, 0, 1/2) ≡ (0, 1, 1/2)": [109, 109, 113, 113, 117, 117, 133, 133, 162, 162, 194, 194, 268, 268, 293, 293, 315, 315, 376, 376, 414, 414, 439, 439, 449, 449, 482, 482, 491, 491, 500, 500, 518, 518, 524, 524], "q = (1/2, 1/2, 0)": [118, 133, 146, 155, 162, 169, 185, 190, 191, 194, 198, 202, 278, 297, 324, 332, 364, 365, 392, 393, 393, 396, 419, 424, 424, 429, 431, 435, 446, 454, 484, 489, 505, 509, 514, 517], "q = (1/2, 1/2, 1/2)": [126, 126, 158, 158, 162, 162, 183, 183, 194, 194, 198, 198, 290, 290, 328, 328, 364, 364, 392, 392, 394, 394, 421, 421, 426, 426, 433, 433, 450, 450, 486, 486, 508, 508, 515, 515]}, "dispersion_cm-1": {"(ζ, 0, 0)": {"ζ = 0": [0, 0, 0, 59, 71, 114, 115, 131, 131, 166, 168, 176, 178, 202, 255, 304, 376, 399, 405, 414, 423, 431, 436, 448, 449, 449, 461, 474, 481, 482, 486, 500, 504, 514, 532, 536], "ζ = 1/2": [129, 136, 154, 161, 166, 170, 175, 177, 189, 195, 200, 206, 256, 307, 315, 342, 356, 371, 387, 392, 398, 400, 421, 422, 424, 429, 438, 440, 443, 447, 484, 491, 506, 507, 513, 516], "ζ = 1": [98, 116, 117, 118, 122, 131, 133, 134, 143, 170, 179, 200, 253, 280, 286, 304, 314, 317, 369, 381, 407, 423, 430, 443, 448, 450, 479, 484, 489, 493, 501, 501, 516, 519, 522, 523]}, "(0, ζ, 0)": {"ζ = 0": [0, 0, 0, 59, 71, 114, 115, 131, 131, 166, 168, 176, 178, 202, 255, 304, 376, 399, 405, 414, 423, 431, 436, 448, 449, 449, 461, 474, 481, 482, 486, 500, 504, 514, 532, 536], "ζ = 1/2": [69, 70, 96, 117, 120, 120, 131, 132, 142, 147, 175, 180, 185, 243, 254, 313, 348, 375, 384, 406, 408, 425, 430, 448, 449, 450, 480, 482, 485, 486, 487, 496, 511, 517, 527, 530], "ζ = 1": [98, 116, 117, 118, 122, 131, 133, 134, 143, 170, 179, 200, 253, 280, 286, 304, 314, 317, 369, 381, 407, 423, 430, 443, 448, 450, 479, 484, 489, 493, 501, 501, 516, 519, 522, 523]}, "(0, 0, ζ)": {"ζ = 0": [0, 0, 0, 59, 71, 114, 115, 131, 131, 166, 168, 176, 178, 202, 255, 304, 376, 399, 405, 414, 423, 431, 436, 448, 449, 449, 461, 474, 481, 482, 486, 500, 504, 514, 532, 536], "ζ = 1/4*": [26, 28, 55, 56, 66, 114, 115, 131, 131, 148, 165, 170, 186, 200, 268, 300, 379, 395, 406, 414, 423, 426, 442, 448, 449, 449, 462, 475, 476, 479, 489, 499, 507, 513, 532, 535], "ζ = 1/2": [46, 46, 51, 51, 106, 106, 114, 114, 131, 131, 166, 166, 194, 194, 288, 288, 387, 387, 410, 410, 424, 424, 448, 448, 448, 448, 467, 467, 477, 477, 494, 494, 511, 511, 533, 533]}}, "density_of_states": {"bin_width_cm-1": 40, "percent_of_modes": [0, 1, 4, 10, 16, 4, 3, 6, 4, 9, 13, 12, 17, 2]}, "mean_frequency_cm-1": 330, "debye_temperature_of_the_mean_frequency_K": 632, "widest_gap_cm-1": 0, "zero_point_energy_meV_per_atom": 61.3, "vibrational_free_energy_meV_per_atom": {"50 K": 61, "100 K": 60, "200 K": 52, "298 K": 36, "600 K": -50, "1000 K": -221}, "vibrational_entropy_J_per_K_mol_atoms": {"50 K": 0.8, "100 K": 4.0, "200 K": 12.0, "298 K": 19.2, "600 K": 34.6, "1000 K": 46.8}, "isochoric_heat_capacity_J_per_K_mol_atoms": {"50 K": 2.3, "100 K": 7.5, "200 K": 15.8, "298 K": 19.9, "600 K": 23.5, "1000 K": 24.4}, "isochoric_specific_heat_at_298_K_J_per_g_K": 0.707, "mean_on_site_force_constant_N_per_m": {"Si": 213}, "rms_displacement_along_one_axis_at_298_K_Å": {"Si": 0.08}, "rms_displacement_along_one_axis_at_0_K_Å": {"Si": 0.049}, "rms_displacement_by_axis_at_298_K_Å": {"Si": {"a": 0.081, "b": 0.077, "c": 0.081}}}, "measured": ["Measured on Si (diamond, Fd-3m): Debye temperature 650 K.", "Measured on Si (phase not stated): Debye temperature 645 K (low-temperature value).", "Measured on Si (phase not stated): Debye temperature 645 K (listed as high-temperature value).", "Measured on Si (Fd-3m): heat capacity 20 J/(mol K) (at STP).", "Measured on Si (Fd-3m): heat capacity 20.1 J/(K·mol of atoms) (298 K, crystalline).", "Measured on Si (diamond, Fd-3m): heat capacity 19.8 J/(mol K), or 19.8 J/(K·mol of atoms) (298 K).", "Measured on Si (diamond cubic, Fd-3m): highest zone-centre phonon 520 cm⁻¹ (single crystal, micro-Raman).", "Measured on Si (diamond cubic, Fd-3m): highest zone-centre phonon 520.4 cm⁻¹ (Raman spectroscopy).", "Measured on Si (Fd-3m): highest zone-centre phonon 520 cm⁻¹ (Raman scattering).", "Measured on Si (diamond, Fd-3m): standard entropy 19 J/(mol K) (298 K).", "Measured on Si (diamond, Fd-3m): standard entropy 4.497 cal/(mol K) (298 K)."], "structure": {"cell": {"a": 3.83, "b": 10.719, "c": 12.685}, "sites": [["Si", "8f", 0, 0.0287, 0.0906], ["Si", "8f", 0, 0.2427, 0.0549], ["Si", "8f", 0, 0.4287, 0.1573]], "relaxed_in": "r²SCAN", "starting_structure": "a calculated one from the Materials Project"}, "ground_state": {"method": "r²SCAN", "program": "dft", "energy_above_hull_meV_per_atom": 110, "magnetic_order": "none"}, "notes_on_the_results": {"notes": ["The zone's boundary is listed only where a wave doubles the cell. The softest mode there moves the atoms mostly along b.", "The spectrum has no gap wider than 6 cm⁻¹.", "The remaining notes are on the crystal's structure and ground state.", "Another structure of this formula, a measured one (COD 4104917) in space group Fd-3m, lies 110 meV per atom below the crystal.", "At its size, the gap in r²SCAN is typically 20 to 40% too narrow, by our tests, and can be under half the real one."]}, "run_times": {"this_property": ["r²SCAN single point (12 atoms, 192 k-points): 14 s on 4 vCPUs (AMD EPYC).", "r²SCAN single point, 30 runs: from 9 s (12 atoms, 192 k-points) to 34 s (24 atoms, 96 k-points) on 16 vCPUs (AMD EPYC), summing to 10 min.", "r²SCAN single point, 76 runs: from 16 s (24 atoms, 96 k-points) to 44 s (48 atoms, 48 k-points) on 16 vCPUs (AMD EPYC), summing to 39 min.", "phonopy, phonon spectrum and thermal properties from given force constants (12 atoms): 2 s on 4 vCPUs (AMD EPYC).", "phonopy, phonon density of states from given force constants (12 atoms): 2 s on 4 vCPUs (AMD EPYC).", "phonopy, phonon dispersion from given force constants (12 atoms): 1 s on 4 vCPUs (AMD EPYC).", "Together these used 13 vCPU-hours."]}}